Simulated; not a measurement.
{"formula": "CsSnCl3", "space_group": "Pm-3m", "property": "an insulator's quasiparticle gap, as photoemission measures it", "method": {"name": "G₀W₀, starting from the crystal as relaxed in r²SCAN+rVV10", "program": "dft", "settings": {"start": "HSE06"}, "as_run": ["G₀W₀ from HSE06, by the DFT code, on the structure that r²SCAN+rVV10 relaxed in the DFT code, with the screening's full dependence on frequency and without spin–orbit coupling or phonons."], "by_quantity": ["band gap, least direct gap: G₀W₀ from HSE06"], "in_general": "One step of many-body perturbation theory corrects a starting functional's band edges for screened exchange and correlation. Excitons, phonons and spin–orbit coupling, which usually lower absorption edges, are left out. Started from r²SCAN it averaged 0.1 eV above 24 simple solids' measured gaps, and started from HSE06 0.3, scattering by 0.2. From r²SCAN, shallow filled d levels left gaps too narrow, by 1.4 eV in CuCl and 0.5 in ZnO, probably partly because our basis is incomplete. The DFT code calculates the quasiparticle levels. Our own scripts extrapolate them in plane waves and k-points, interpolate the corrections onto the crystal's denser bands, and for heavy atoms may estimate spin–orbit coupling from its effect in r²SCAN."}, "notes": ["G₀W₀ from HSE06, by the DFT code, on the structure that r²SCAN+rVV10 relaxed in the DFT code, with the screening's full dependence on frequency and without spin–orbit coupling or phonons."], "structure": {"cell": {"a": 5.521}, "sites": [["Cs", "1a", 0, 0, 0], ["Sn", "1b", 0.5, 0.5, 0.5], ["Cl", "3c", 0, 0.5, 0.5]], "relaxed_in": "r²SCAN+rVV10", "starting_structure": "a calculated one from the Materials Project"}, "values": {"band_gap_by_G₀W₀_from_HSE06_in_eV": 2.05, "least_direct_gap_by_G₀W₀_from_HSE06_in_eV": 2.05, "excess_of_the_least_direct_gap_over_the_band_gap_by_G₀W₀_from_HSE06_in_eV": 0}, "notes_on_the_results": {"notes": ["Band gap by G₀W₀: 2.05 eV, direct, at R.", "In HSE06, G₀W₀'s two edge states lie 1.15 eV apart. With bare exact exchange in place of HSE06's exchange and correlation they would lie 5.1 eV apart, so screening takes back 3.1 eV. The quasiparticles' weights Z are 0.78 at the top and 0.79 at the bottom.", "Convergence: 128 k-points, with the screening and the empty bands cut off at 100 eV, give an unconverged 1.66 eV. Extrapolating the mesh, from 54 and 128 points, changes that by +0.06 eV. Extrapolating the basis, by runs with harder PAW files and cutoffs of up to 400 eV on a coarser mesh, from r²SCAN, and by a remainder that is fitted to higher cutoffs in small cells, changes it by +0.32 eV. The numerical error is about ±0.08 eV, mostly from the basis.", "Spin–orbit coupling narrows r²SCAN's gap by 0.35 eV."], "on_the_method": {"caveats": ["The numerical error is about ±0.08 eV, mostly from the basis."], "uncertainty_of_the_calculation": {"band gap": "0.08 eV"}}}, "run_times": {"this_calculation": ["G₀W₀@HSE06 quasiparticle energies with their ground state, 2 runs (5 atoms, 404 bands, 100 eV screening cutoff): 48 s (32 k-points) and 70 s (54 k-points) on 4 vCPUs (Intel Xeon).", "G₀W₀@HSE06 quasiparticle energies with their ground state (5 atoms, 128 k-points, 404 bands, 100 eV screening cutoff): 18 s on 16 vCPUs (AMD EPYC).", "G₀W₀@r²SCAN quasiparticle energies with their ground state, 3 runs (5 atoms, 2 k-points): from 9 s (404 bands, 100 eV screening cutoff) to 41 s (1,628 bands, 260 eV screening cutoff) on 4 vCPUs (Intel Xeon), summing to 76 s.", "G₀W₀@r²SCAN quasiparticle energies with their ground state (5 atoms, 2 k-points, 3,083 bands, 400 eV screening cutoff): 25 s on 16 vCPUs (AMD EPYC).", "r²SCAN+rVV10 single point with band energies (5 atoms, 128 k-points, bands at 16 k-points): 8 s on 4 vCPUs (Intel Xeon).", "r²SCAN single point, 2 runs (5 atoms): 5 s (256 k-points) and 6 s (54 k-points) on 4 vCPUs (AMD EPYC).", "r²SCAN single point with band energies, 2 runs (5 atoms, 128 k-points): 6 s (bands at 48 k-points) and 6 s (bands at 2 k-points) on 4 vCPUs (AMD EPYC).", "r²SCAN+SOC single point with band energies (5 atoms, 5×5×5 k-mesh, with a search for the band edges over many further k-points): 10 s on 16 vCPUs (Intel Xeon).", "Together these used 29 vCPU-minutes."]}}